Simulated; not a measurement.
{"formula": "CuSc2B4O10", "space_group": "P2_1/c", "property": "electronic permittivity and Born charges", "method": {"name": "HSE06 perturbation theory, with the ions held, on the structure from r²SCAN, in its magnetic order", "program": "dft", "known_error": "In our tests of HSE06 on 15 magnetic insulators, beside four in which it gave no value or didn't finish, the electronic permittivity was typically 6% from the measured one, and no crystal's mean error was much over 10%, except in two compounds of Eu, whose values were 20 and 51% too high."}, "notes": ["The indices and the reflectance, at normal incidence, hold well below the gap and above the vibrations, and the polarisability is by Clausius and Mossotti's relation. A single permittivity is a mean over directions, and the single index and the reflectance follow from the mean electronic permittivity. The principal indices are listed lowest first, and the birefringence is their spread.", "Tensors have x along a and y in the plane of a and b, and a Born tensor is that of the atom at its site's listed position, with a row for each direction of the field. An element's sites are numbered in the structure's order.", "The structure's stability wasn't tested in HSE06.", "The remaining notes are on the crystal's structure and ground state.", "r²SCAN can choose the wrong magnetic order, or give one to a crystal that really has none."], "caution": "The crystal's structure or ground state is in some doubt; see the notes after the results.", "values": {"electronic_permittivity": 3.65, "refractive_index": 1.91, "principal_refractive_indices": [1.874, 1.913, 1.942], "birefringence": 0.068, "reflectance_below_the_gap": 0.098, "electronic_polarisability_Å3_per_formula_unit": 16.0, "electronic_permittivity_tensor": [[3.66, 0, 0], [0, 3.51, 0], [0, 0, 3.77]], "born_charges_e": [{"site": "Cu", "mean": 2.01, "tensor": [[2.17, 0.01, -0.11], [0.12, 1.75, 0.17], [-0.05, 0.13, 2.09]]}, {"site": "Sc", "mean": 3.77, "tensor": [[3.55, -0.14, 0.05], [0.06, 3.7, -0.07], [0.04, -0.12, 4.05]]}, {"site": "B1", "mean": 2.69, "tensor": [[2.79, 0.12, -0.02], [0.11, 2.71, -0.08], [-0.16, -0.02, 2.58]]}, {"site": "B2", "mean": 2.42, "tensor": [[2.71, 0.24, -0.12], [0.02, 2.22, 0.04], [0.07, -0.03, 2.33]]}, {"site": "O1", "mean": -1.93, "tensor": [[-2.4, -0.03, -0.01], [-0.11, -1.65, 0.1], [-0.09, 0.19, -1.75]]}, {"site": "O2", "mean": -2.11, "tensor": [[-2.14, -0.69, 0.29], [-0.78, -1.99, -0.09], [0.37, -0.14, -2.18]]}, {"site": "O3", "mean": -1.95, "tensor": [[-1.75, 0.08, -0.01], [-0.12, -2.37, -0.32], [-0.06, -0.27, -1.72]]}, {"site": "O4", "mean": -1.94, "tensor": [[-1.89, -0.34, 0.21], [-0.22, -1.65, 0.32], [0.08, 0.28, -2.27]]}, {"site": "O5", "mean": -1.96, "tensor": [[-1.95, 0.1, -0.33], [0.12, -1.84, -0.3], [-0.24, -0.34, -2.09]]}]}, "structure": {"cell": {"a": 4.453, "b": 7.018, "c": 9.124, "beta": 90.74}, "sites": [["Cu", "2a", 0, 0, 0], ["Sc", "4e", 0.0052, 0.0937, 0.6604], ["B", "4e", 0.4637, 0.2263, 0.4249], ["B", "4e", 0.47, 0.5962, 0.3307], ["O", "4e", 0.208, 0.0895, 0.1719], ["O", "4e", 0.2209, 0.105, 0.4642], ["O", "4e", 0.3206, 0.0933, 0.8611], ["O", "4e", 0.3348, 0.6542, 0.1895], ["O", "4e", 0.3542, 0.7282, 0.4427]], "relaxed_in": "r²SCAN", "starting_structure": "a calculated one from the Open Quantum Materials Database"}, "ground_state": {"method": "r²SCAN", "program": "dft", "energy_above_hull_meV_per_atom": 11, "magnetic_order": "antiferromagnetic", "kind_of_order_is_decided_in_this_method": false}, "notes_on_the_results": {"notes": ["The remaining notes are on the crystal's structure and ground state.", "The magnetic order is undecided, since the lowest states are too close to rank with confidence.", "The gap depends on the order: in r²SCAN and on the same k-points, another state, with a net moment of 1.0 μB per formula unit, has a gap that is 0.08 eV narrower.", "Without a U, the gap in r²SCAN of a compound with moments on an open d shell can be several times too narrow."]}, "run_times": {"this_property": ["HSE06 single point (34 atoms, 16 k-points, spin-polarised): 43 s on 16 vCPUs (AMD EPYC).", "HSE06 DFPT permittivity and Born charges with their ground state (34 atoms, 16 k-points, further k-points of its own for the field's response, spin-polarised): 7.3 min on 32 vCPUs (Intel Xeon).", "Together these used 4.1 vCPU-hours."]}}